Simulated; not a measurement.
{"formula": "MgFe2Cr3O8", "space_group": "Cm", "property": "orbital make-up of the electronic states", "method": {"name": "r²SCAN+U (U = 2.5 eV on Fe and 1 eV on Cr), with Löwdin's projections of the states", "program": "our DFT code", "known_error": "In our tests on eleven compounds of Cr to Ni, VASP's U, which acts on other orbitals than our DFT code's, gave the d states 1 to 9 points more of the valence edge, in one made the lowest empty state another band's, and moved the d states' centre up by up to 0.4 eV and the anion's p down by up to 0.6 in the five where those were compared, while another choice of orbitals often changes a share by 10 to 60% of itself."}, "notes": ["Our DFT code projects the states on free atoms' orbitals, made orthogonal by Löwdin's method, and our own script averages over energy, so counts and shares are approximate.", "A shell's centre is the mean energy of the middle 80% of its filled states, over all its element's atoms, and its marks are the means around their 10% and 90% points. Its count includes its share of the bonds, so a formally empty shell has one too.", "What a shell has below the lowest energy that is counted, as in the 2s bands of N, O and F, is left out, so its count can be short.", "Energies are from the valence-band top, and states are counted down to −12 eV. A shell may have gaps between its marks, so its centre is a mean and needn't be a level. Weight in a distant band can pull a mark far out, and the centre too.", "The U lowers the filled states of the shell that it acts on and raises the empty ones, so these figures depend on its size.", "The shares of the highest filled and the lowest empty state are means over any states that are degenerate with them. Those within 0.3 eV can differ, since a flatter band nearby can outweigh that state.", "The rest of the states lies in shells that aren't named, such as most elements' outer s, or in no orbital, as between the atoms. Most metals' empty p shells aren't projected on, so their neighbours' counts and shares take in part of that weight.", "The remaining notes are on the crystal's structure and ground state.", "In our tests on oxides, the gap in r²SCAN with a U missed measured ones by 0.5 eV on average, and was about as often too wide as too narrow.", "r²SCAN+U can choose the wrong magnetic order, or give one to a crystal that really has none.", "With a U, an order of the d orbitals can distort a crystal far more than it really does."], "caution": "The crystal's structure or ground state is in some doubt; see the notes after the results.", "structure": {"cell": {"a": 10.271, "b": 5.931, "c": 5.913, "beta": 124.68}, "sites": [["Mg", "2a", 0, 0, 0], ["Fe", "2a", 0.2482, 0, 0.7503], ["Fe", "2a", 0.6233, 0, 0.8718], ["Cr", "2a", 0.6258, 0, 0.3717], ["Cr", "4b", 0.3744, 0.2502, 0.3729], ["O", "2a", 0.3856, 0, 0.6098], ["O", "2a", 0.3884, 0, 0.1606], ["O", "2a", 0.8641, 0, 0.1363], ["O", "2a", 0.8636, 0, 0.5903], ["O", "4b", 0.1105, 0.2721, 0.6047], ["O", "4b", 0.137, 0.2692, 0.1375]], "relaxed_in": "r²SCAN+U (U = 2.5 eV on Fe and 1 eV on Cr)", "starting_structure": "a calculated one from the Materials Project"}, "values": {"filled_shells": {"Fe 3d": {"electrons_per_atom": 5.9, "centre_eV": -5.14, "lower_mark_eV": -7.9, "upper_mark_eV": -1.2}, "Cr 3d": {"electrons_per_atom": 4.1, "centre_eV": -2.95, "lower_mark_eV": -6.2, "upper_mark_eV": -1.1}, "O 2p": {"electrons_per_atom": 5.2, "centre_eV": -4.37, "lower_mark_eV": -6.4, "upper_mark_eV": -2.1}}, "shares_within_0.3_eV_of_the_valence_band_top_percent": {"Fe 3d": 83, "O 2p": 12, "Cr 3d": 4, "the rest": 1}, "shares_within_0.3_eV_of_the_conduction_band_bottom_percent": {"Fe 3d": 88, "O 2p": 6, "Cr 3d": 4, "the rest": 1}, "shares_of_the_highest_filled_state_percent": {"Fe 3d": 82, "O 2p": 13, "Cr 3d": 4, "the rest": 1}, "shares_of_the_lowest_empty_state_percent": {"Fe 3d": 91, "O 2p": 4, "Cr 3d": 2, "the rest": 3}}, "ground_state": {"method": "r²SCAN+U", "program": "our DFT code", "energy_above_hull_meV_per_atom": 11, "magnetic_order": "antiferromagnetic"}, "notes_on_the_results": {"notes": ["The remaining notes are on the crystal's structure and ground state.", "The crystal's structure is within 0.1 Å of space group R3m.", "The crystal's relaxation began in space group R3m with 14 atoms in the primitive cell, and didn't keep that symmetry.", "The electrons with a U may settle in several states, and this is the lowest that a search found in this cell."]}, "run_times": {"this_property": ["Our DFT code, r²SCAN+U single point with density of states (28 atoms, 5×5×5 k-mesh, 12×12×12 k-mesh for the density of states, spin-polarised): 10 min on 16 vCPUs (AMD EPYC)."]}}